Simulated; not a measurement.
{"material": "amorphous Ba₀.₉Al₀.₁O₁.₀₅ on 4H-SiC", "family": "amorphous insulators on GaN and silicon carbide", "design": {"channel": "4H-SiC", "host": "Ba", "guest": "Al", "share": 0.1, "nitrogen": 0}, "what": "one cell of amorphous Ba₀.₉Al₀.₁O₁.₀₅", "formula": "Al4Ba40O46", "method": "Quenched from the melt with the learned potential PET-MAD, which also gave the vibrations, and relaxed with its cell in r²SCAN (our DFT code). The gap with vibrations is from one snapshot, so its difference from the gap at rest is noisy. A gap is at Γ. It passes over one filled level for every 20 anions, and up to as many empty ones that are spread over fewer than ten atoms. Our DFT code is version 0.2.0, and VASP is version 6.6.1, in our patched build r10. PET-MAD gives forces in two ways, as the gradient of its energy and by a quicker direct prediction, which needn't agree with it. This cell was quenched with the gradient, and the glasses in the method's own check against measurements with the direct forces. The optical permittivity is from r²SCAN in VASP.", "check_against_measurements": {"summary": "Barriers for holes were compared with 18 photoemission values from three groups, mostly of simple oxides on GaN. A change of insulator within one group's values was 0.63 eV off, against 1.03 eV for predicting no change, but among the metal oxides alone it was hardly better than predicting no change. Barriers for electrons failed the same check (1.6 eV off, no better than no change), and oxynitrides, the interface's own dipole and the other properties are unchecked.", "properties": {"barrier for holes": {"bar": "missed, with an error in a change of 0.63 eV, where 0.5 was allowed and predicting no change gives 1.03", "least_change_taken_as_resolved": "0.65 eV"}}, "failed": {"barrier for electrons": "an error in a change of 1.63 eV, against a bar of 0.50 and 1.60 for predicting no change"}}, "known_limit": "Against 12 measured cases on GaN and SiC, ten of this method's conduction edges were within about 0.8 eV, as often high as low. MgO's was about 3 eV too low, and that of an oxide of Al and Ti 1.5 eV too high. So a change in the barrier for electrons between insulators was no better than predicting none.", "caveats": ["By our own rule, a cell is partly crystallised if its cations' strongest Bragg peak is over half a perfect crystal's. Glassy ones have 0.15 to 0.4 of it, and some lie between.", "The hybrid's gaps of these glasses can miss those of real films by about 2 eV either way. Silica's is 9.9 eV against a measured 8.9 (Afanas'ev and Stesmans, 2000), and MgO's barriers on GaN are 2.3 eV for holes and 0.1 for electrons, against a measured 1.2 and 2.8 (Supardan and colleagues, 2019)."], "quench_ps": 13.8, "partly_crystallised": false, "density_g_cm3": 5.093, "optical_permittivity_zz": 3.561, "gap_ev": {"r2scan": 2.35, "hse06": 3.198, "dielectric_dependent_pbe0": 4.161, "dielectric_dependent_pbe0_with_vibrations": 3.881}, "cations": {"Al": {"anions_around": 4.0, "median_bond_angstrom": 1.779}, "Ba": {"anions_around": 4.95, "median_bond_angstrom": 2.657}}, "largest_force_left_ev_angstrom": 0.043, "structure_from_learned_potential": {"lattice_angstrom": [[12.73, 0.0, 0.0], [0.0, 12.73, 0.0], [0.0, 0.0, 12.73]], "sites_fractional": [["Ba", 0.8453, 0.9733, 0.7508], ["O", 0.0573, 0.672, 0.2973], ["O", 0.1966, 0.0401, 0.3851], ["Al", 0.4696, 0.7815, 0.3343], ["Ba", 0.1846, 0.0435, 0.5777], ["O", 0.8319, 0.3328, 0.4143], ["Ba", 0.7585, 0.4435, 0.5643], ["O", 0.5334, 0.0401, 0.9548], ["Ba", 0.9868, 0.7649, 0.1323], ["O", 0.7186, 0.9091, 0.9282], ["Ba", 0.112, 0.5112, 0.9716], ["Ba", 0.9232, 0.7892, 0.5136], ["Ba", 0.8231, 0.0023, 0.323], ["O", 0.1887, 0.3007, 0.1904], ["Ba", 0.8926, 0.278, 0.8403], ["Ba", 0.3997, 0.0185, 0.362], ["O", 0.1637, 0.8803, 0.1161], ["Ba", 0.5271, 0.1773, 0.1872], ["Al", 0.1212, 0.8033, 0.6806], ["O", 0.3174, 0.4471, 0.4141], ["O", 0.8031, 0.9415, 0.535], ["Ba", 0.588, 0.7464, 0.858], ["O", 0.9735, 0.6573, 0.9746], ["O", 0.8508, 0.4762, 0.8441], ["Ba", 0.1653, 0.8256, 0.3508], ["O", 0.9902, 0.4634, 0.1499], ["O", 0.0717, 0.4134, 0.4222], ["Al", 0.6359, 0.0044, 0.8684], ["Ba", 0.2694, 0.2606, 0.3621], ["Ba", 0.4997, 0.4651, 0.3658], ["Ba", 0.1822, 0.4969, 0.2542], ["Ba", 0.6377, 0.8902, 0.1198], ["O", 0.2242, 0.8756, 0.7439], ["O", 0.6317, 0.5324, 0.9164], ["Ba", 0.1127, 0.9581, 0.9066], ["O", 0.5731, 0.5036, 0.5364], ["O", 0.2186, 0.2409, 0.5793], ["Ba", 0.2965, 0.6648, 0.8302], ["Ba", 0.7084, 0.6713, 0.2985], ["Ba", 0.484, 0.4826, 0.7177], ["O", 0.2861, 0.4705, 0.7514], ["O", 0.4553, 0.6869, 0.7093], ["O", 0.9589, 0.0721, 0.8827], ["Ba", 0.6295, 0.6903, 0.5741], ["O", 0.135, 0.8316, 0.5449], ["O", 0.4281, 0.2348, 0.7738], ["O", 0.7239, 0.6207, 0.7338], ["O", 0.342, 0.7718, 0.3862], ["Ba", 0.6141, 0.9897, 0.5571], ["Ba", 0.2213, 0.2867, 0.7789], ["Ba", 0.9326, 0.6562, 0.79], ["O", 0.9928, 0.845, 0.7161], ["O", 0.7176, 0.1147, 0.8443], ["O", 0.4774, 0.2216, 0.3788], ["O", 0.4943, 0.3281, 0.0679], ["O", 0.8038, 0.6344, 0.473], ["Ba", 0.5911, 0.2674, 0.8917], ["Ba", 0.3049, 0.2674, 0.0379], ["Ba", 0.3623, 0.8146, 0.5833], ["Ba", 0.76, 0.2997, 0.2376], ["Ba", 0.4223, 0.2414, 0.576], ["O", 0.7007, 0.4924, 0.2099], ["O", 0.5916, 0.9466, 0.7482], ["O", 0.6725, 0.392, 0.7439], ["O", 0.8065, 0.831, 0.2174], ["Ba", 0.3681, 0.9626, 0.0499], ["O", 0.2857, 0.5431, 0.0705], ["O", 0.5458, 0.8334, 0.441], ["O", 0.2558, 0.0898, 0.9323], ["Ba", 0.1437, 0.0672, 0.1991], ["Ba", 0.9953, 0.2404, 0.4333], ["Al", 0.7194, 0.5044, 0.8111], ["Ba", 0.328, 0.7201, 0.1373], ["O", 0.3913, 0.0328, 0.5757], ["O", 0.5083, 0.6614, 0.2757], ["O", 0.4639, 0.8759, 0.23], ["O", 0.9512, 0.142, 0.2529], ["O", 0.076, 0.3318, 0.912], ["O", 0.4293, 0.7614, 0.9792], ["Ba", 0.819, 0.0815, 0.0266], ["Ba", 0.0138, 0.2778, 0.1003], ["O", 0.1312, 0.6681, 0.7082], ["Ba", 0.9317, 0.5195, 0.3407], ["Ba", 0.3952, 0.0377, 0.7899], ["Ba", 0.1954, 0.4943, 0.5614], ["Ba", 0.8264, 0.5071, 0.0424], ["O", 0.6935, 0.0676, 0.1984], ["Ba", 0.5185, 0.5167, 0.0787], ["O", 0.8157, 0.285, 0.03], ["O", 0.3437, 0.1094, 0.1843]]}, "structure_after_r2scan": {"lattice_angstrom": [[12.948, -0.275, 0.324], [-0.275, 12.517, -0.621], [0.324, -0.621, 12.794]], "sites_fractional": [["Ba", 0.8396, 0.9644, 0.748], ["O", 0.9848, 0.7301, 0.3311], ["O", 0.1822, 0.045, 0.3911], ["Al", 0.4722, 0.7708, 0.3358], ["Ba", 0.1862, 0.0575, 0.5862], ["O", 0.8319, 0.3331, 0.3775], ["Ba", 0.7425, 0.4294, 0.553], ["O", 0.5224, 0.0602, 0.9538], ["Ba", 0.9894, 0.7672, 0.1349], ["O", 0.7023, 0.9177, 0.9209], ["Ba", 0.1447, 0.5213, 0.9797], ["Ba", 0.9146, 0.7826, 0.5166], ["Ba", 0.8262, 0.0027, 0.3059], ["O", 0.1728, 0.2846, 0.215], ["Ba", 0.8863, 0.2754, 0.8321], ["Ba", 0.3918, 0.0081, 0.3651], ["O", 0.1835, 0.853, 0.1349], ["Ba", 0.5321, 0.1534, 0.1917], ["Al", 0.1198, 0.8122, 0.6744], ["O", 0.3156, 0.4481, 0.4094], ["O", 0.7991, 0.9405, 0.5346], ["Ba", 0.5829, 0.7476, 0.8477], ["O", 0.0061, 0.6593, 0.959], ["O", 0.8387, 0.4795, 0.8356], ["Ba", 0.1579, 0.8318, 0.3538], ["O", 0.0181, 0.481, 0.1482], ["O", 0.0659, 0.4302, 0.4345], ["Al", 0.6257, 0.0122, 0.8685], ["Ba", 0.276, 0.2476, 0.3757], ["Ba", 0.4946, 0.4511, 0.3618], ["Ba", 0.1916, 0.4881, 0.27], ["Ba", 0.6387, 0.8726, 0.1104], ["O", 0.2186, 0.8912, 0.7451], ["O", 0.6177, 0.5276, 0.9088], ["Ba", 0.0965, 0.9641, 0.9006], ["O", 0.5519, 0.4661, 0.5448], ["O", 0.2488, 0.2641, 0.5922], ["Ba", 0.2874, 0.6946, 0.822], ["Ba", 0.7194, 0.69, 0.3037], ["Ba", 0.4765, 0.4821, 0.7462], ["O", 0.275, 0.4902, 0.7909], ["O", 0.4462, 0.6876, 0.7037], ["O", 0.96, 0.0821, 0.8648], ["Ba", 0.6105, 0.6674, 0.5707], ["O", 0.1303, 0.8533, 0.5473], ["O", 0.4246, 0.2537, 0.7949], ["O", 0.7088, 0.6088, 0.7247], ["O", 0.3385, 0.7669, 0.3739], ["Ba", 0.6135, 0.9817, 0.5635], ["Ba", 0.228, 0.2975, 0.7935], ["Ba", 0.9548, 0.6379, 0.7787], ["O", 0.9943, 0.8375, 0.7308], ["O", 0.7153, 0.1184, 0.8405], ["O", 0.4753, 0.2147, 0.3852], ["O", 0.5287, 0.3279, 0.116], ["O", 0.7854, 0.6179, 0.4703], ["Ba", 0.5946, 0.2748, 0.8976], ["Ba", 0.3268, 0.2729, 0.0704], ["Ba", 0.3548, 0.8085, 0.5756], ["Ba", 0.7367, 0.3232, 0.2091], ["Ba", 0.4505, 0.2475, 0.5833], ["O", 0.7277, 0.5181, 0.1921], ["O", 0.5762, 0.9455, 0.7506], ["O", 0.6658, 0.3775, 0.7357], ["O", 0.8037, 0.8321, 0.188], ["Ba", 0.3609, 0.9565, 0.0434], ["O", 0.3107, 0.5002, 0.1008], ["O", 0.5386, 0.8191, 0.4506], ["O", 0.2464, 0.0918, 0.9586], ["Ba", 0.1476, 0.0592, 0.192], ["Ba", 0.996, 0.2519, 0.3794], ["Al", 0.7114, 0.5001, 0.804], ["Ba", 0.3378, 0.7086, 0.1405], ["O", 0.3884, 0.032, 0.5771], ["O", 0.5186, 0.6487, 0.276], ["O", 0.4776, 0.8639, 0.2371], ["O", 0.9554, 0.1088, 0.1955], ["O", 0.0621, 0.3537, 0.9039], ["O", 0.4244, 0.7606, 0.9761], ["Ba", 0.8225, 0.0817, 0.0272], ["Ba", 0.0257, 0.2794, 0.0801], ["O", 0.1453, 0.6753, 0.6764], ["Ba", 0.9299, 0.5263, 0.3412], ["Ba", 0.3886, 0.0494, 0.7939], ["Ba", 0.2012, 0.4813, 0.5744], ["Ba", 0.86, 0.5114, 0.0329], ["O", 0.6975, 0.0562, 0.1901], ["Ba", 0.5384, 0.522, 0.0934], ["O", 0.8297, 0.2937, 0.0294], ["O", 0.3448, 0.1042, 0.1958]]}, "run_times": ["r²SCAN and HSE06 on the channel's crystal in our DFT code (8 atoms): 8 s on 16 vCPUs (Intel Xeon).", "melt and quench of the insulator on the channel with PET-MAD, 10 runs (264 atoms): 1,151 to 4,107 s each on 16 vCPUs (AMD EPYC).", "r²SCAN relaxation of the stack in our DFT code, 10 runs (360 atoms): 385 to 1,014 s each on 16 vCPUs (AMD EPYC, Intel Xeon).", "melt, quench and vibrations of the glass with PET-MAD, on its energy's gradient, 6 runs (90 atoms): 2,786 to 3,396 s each on 4 vCPUs (AMD EPYC).", "r²SCAN relaxation of the glass in our DFT code, 6 runs (90 atoms): 159 to 559 s each on 16 vCPUs (AMD EPYC).", "levels of the glass in our DFT code, once with HSE06 and twice with dielectric-dependent PBE0, 6 runs (90 atoms): 265 to 442 s each on 16 vCPUs (AMD EPYC)."]}